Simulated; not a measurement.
{"formula": "Rb3YSb2Se6", "space_group": "C2/m", "property": "Mössbauer parameters", "of": {"nucleus": "121Sb"}, "method": {"name": "r²SCAN+rVV10", "program": "dft", "known_error": "In our tests its isomer shifts missed 16 measured ones by 0.5 mm/s on average, and its quadrupole couplings missed 83 measured ones of various elements, three of them Sb's, by 10% in the median."}, "notes": ["The parameters are for atoms at rest. Velocities are for the γ ray of 37.13 keV. The coupling is eQVzz, for the ground level's tabulated quadrupole moment Q of −543 mb (Stone, IAEA, INDC(NDS)-0833, 2021).", "The isomer shift is against InSb, from the density at the nucleus by a straight line that is fitted to the measured shifts of 16 sites. In our tests that line put InSb itself at +0.47 mm/s, and not at zero. How well it ranks similar crystals hasn't been tested.", "Spin–orbit coupling is left out, which can move the gradients at and beside Sb. In our tests it moved some heavy elements' by next to nothing, and Bi's in Bi₂Se₃ by over half.", "The remaining notes are on the crystal's structure and ground state.", "The gap in r²SCAN+rVV10 is typically 20 to 30% too narrow, by our tests."], "structure": {"cell": {"a": 7.306, "b": 12.653, "c": 8.251, "beta": 107.16}, "sites": [["Rb", "2a", 0, 0, 0], ["Rb", "4g", 0, 0.3319, 0], ["Y", "2d", 0, 0.5, 0.5], ["Sb", "4h", 0, 0.1665, 0.5], ["Se", "4i", 0.2345, 0, 0.6988], ["Se", "8j", 0.232, 0.3341, 0.6983]], "relaxed_in": "r²SCAN+rVV10", "starting_structure": "a calculated one from the Alexandria database"}, "values": {"sites": {"Sb": {"isomer_shift_mm_per_s": -8.35, "quadrupole_coupling_mm_per_s": 0.51, "Vzz_1e21_V_per_m2": -1.16, "asymmetry": 0.01, "Vzz_axis": "at 57° to its shortest bond (to Se)"}}}, "ground_state": {"method": "r²SCAN+rVV10", "program": "dft", "energy_above_hull_meV_per_atom": 27, "magnetic_order": "none"}, "notes_on_the_results": {"notes": ["By Löwdin's projections, Sb's valence shell holds 1.95 s and 2.34 p electrons, of which the p orbital along the axis of Vzz holds 0.80 electrons, and the two across it 0.77 each on average. These counts move charge from anions to cations, so they compare only between sites with like neighbours, and to about 0.03 electron. In our tests an imbalance of under 0.2 electron followed the gradient poorly. In a few test crystals an s electron was worth about −19 mm/s of shift, and a p electron +1."]}, "run_times": {"this_property": ["r²SCAN+rVV10 single point with electric field gradients (12 atoms, 5×5×5 k-mesh): 15 s on 16 vCPUs (Intel Xeon).", "r²SCAN+rVV10 single point (12 atoms, 5×5×5 k-mesh): 21 s on 16 vCPUs (Intel Xeon).", "Together these used 9.6 vCPU-minutes."]}}